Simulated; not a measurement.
{"material": "amorphous Si₅₂Sr₄₀Mg₈ oxide", "family": "silicate glasses and oxynitrides", "design": {"base": "Si", "second": "Mg", "second_percent": 8, "third": "Sr", "third_percent": 40, "fourth": null, "fourth_percent": 0, "nitrogen": 0}, "nominal_atomic_percent": {"Mg": 3.17, "O": 60.32, "Si": 20.63, "Sr": 15.87}, "method": "One cell of this glass, which learned potentials quenched from the melt and DFT then relaxed. One cell's values scatter about the glass's. Springs kept the hot anions from pairing. So fast a quench leaves more disorder than a real glass has, and the composition may really crystallise or unmix. VASP then calculated the cells in r²SCAN+rVV10 at one k-point, without spin. A cell counts as relaxed if no force is over 0.15 eV/Å. A learned potential proposes how the ions follow a strain or a field, and directions in which it slides are pinned. That can leave one cell's modulus a fifth too high. The moduli are Voigt's averages, an upper bound. Neighbours are counted within 1.32 times the cation's usual distance to its three nearest anions, and their means are over the cations. The mean bond length averages each kind of bond's median. The formation energy is from the elements' crystals and molecules, whose runs had their own cutoff and k-meshes, with no correction. The electrons' responses are plain r²SCAN's. The spectrum is of independent electrons on a finer mesh, with the empty bands raised by HSE06's shift. Tauc's line is fitted where α is 30,000 to 200,000 per cm, and no gap is given where it ends well below the cells' lowest transitions. The index is at 633 nm, from ε∞ in a finite field, with that spectrum's dispersion.", "check_against_measurements": {"summary": "Against measurements on dense films and bulk glasses of oxides and oxynitrides, this method's mean error, and its root-mean-square error in a change, were: density 1% low and 5% (45 cases); Young's modulus 18% low and 21% (29 cases); index 1% high and 3% (34 cases); dielectric constant κ 3% low and 37% (76 cases); Tauc gap 13% low and 23% (31 cases, and 1 with no value). Over amorphous materials of all sorts, they were 1% high and 2% for 50 bond lengths, and 1% high and 13% for 53 coordination numbers. No formation energy or thermal conductivity was compared.", "properties": {"density": {"bar": "met", "least_change_taken_as_resolved": "12%"}, "Young's modulus": {"bar": "missed, with an error in a change of 21% (23% among films), against a bar of 11% and 64% for predicting no change", "least_change_taken_as_resolved": "26%"}, "refractive index": {"bar": "missed, with an error in a change of 4.1% among films, against a bar of 3.5% and 19% for predicting no change", "least_change_taken_as_resolved": "7%"}, "dielectric constant κ": {"bar": "missed, with an error in a change of 37% (45% among films), against a bar of 15% and 90% for predicting no change", "least_change_taken_as_resolved": "57%"}, "Tauc gap": {"bar": "missed, with an error in a change of 23%, against a bar of 9% and 39% for predicting no change", "least_change_taken_as_resolved": "26%"}, "mean bond length": {"bar": "missed, with an error in a change of 2.7% among films, against a bar of 2% and 22% for predicting no change", "least_change_taken_as_resolved": "4%"}, "mean coordination number": {"bar": "missed, with an error in a change of 13% (15% among films), against a bar of 10% and 69% for predicting no change", "least_change_taken_as_resolved": "17%"}}}, "atoms_in_the_cell": {"Mg": 3, "O": 61, "Si": 21, "Sr": 16}, "density_g_per_cm3": 3.348, "youngs_modulus_gpa": 67.842, "mean_coordination": 5.05, "mean_bond_length_angstrom": 2.141, "formation_energy_ev_per_atom": -3.168, "static_dielectric_constant": 7.587, "refractive_index": 1.609, "tauc_gap_ev": 6.271, "bulk_modulus_gpa": 54.295, "shear_modulus_gpa": 26.26, "electronic_dielectric_constant": 2.551, "hse06_gap_between_levels_at_gamma_ev": 5.555, "failures": [], "structure_from_the_learned_potential": {"cubic_cell_side_angstrom": 11.504, "positions_angstrom": {"Mg": [[0.075, 1.889, 9.142], [3.282, 4.945, 7.619], [3.146, 10.6, 0.417]], "O": [[5.721, 8.337, 3.482], [6.13, 5.212, 0.35], [10.634, 2.585, 4.979], [4.994, 5.85, 3.785], [0.135, 2.423, 11.012], [8.166, 1.374, 4.465], [2.413, 9.863, 4.612], [0.583, 11.467, 5.79], [5.331, 7.186, 10.238], [6.391, 8.367, 8.143], [4.675, 6.338, 7.641], [2.491, 1.072, 4.51], [3.099, 11.273, 6.721], [4.07, 0.327, 9.123], [8.559, 1.375, 9.923], [8.543, 6.453, 5.975], [1.242, 5.248, 6.893], [3.114, 7.609, 3.385], [8.492, 6.134, 10.989], [10.519, 5.178, 4.555], [4.63, 7.096, 1.344], [10.336, 0.577, 8.328], [1.951, 2.573, 1.416], [11.293, 7.63, 11.07], [6.153, 2.372, 9.844], [7.913, 5.116, 3.895], [10.265, 9.634, 2.758], [1.844, 10.388, 8.76], [5.864, 0.153, 5.252], [9.534, 7.325, 3.617], [11.112, 3.424, 7.997], [4.534, 3.616, 8.304], [7.091, 10.01, 0.539], [1.938, 4.283, 9.048], [0.7, 8.069, 3.513], [3.095, 4.559, 2.736], [2.158, 9.637, 1.918], [9.713, 10.483, 10.408], [8.015, 3.534, 11.33], [3.54, 5.392, 11.157], [0.885, 5.079, 1.417], [3.819, 8.641, 8.537], [11.235, 5.765, 9.207], [1.794, 1.495, 8.311], [2.625, 9.026, 10.866], [5.235, 3.223, 3.667], [9.967, 3.514, 2.463], [4.781, 11.399, 1.091], [1.198, 7.952, 8.84], [10.625, 8.915, 5.43], [6.977, 3.235, 7.296], [11.393, 0.777, 1.697], [6.789, 11.409, 2.772], [8.052, 10.73, 8.341], [1.825, 0.438, 11.439], [6.804, 4.814, 9.321], [7.002, 1.266, 0.624], [0.906, 3.738, 3.642], [3.474, 4.449, 5.391], [10.052, 8.119, 8.657], [8.114, 10.237, 4.76]], "Si": [[7.236, 0.045, 4.437], [2.421, 8.949, 9.298], [2.118, 11.293, 5.376], [1.686, 3.963, 2.199], [4.201, 4.401, 3.938], [0.854, 1.516, 0.662], [7.429, 2.077, 10.795], [6.089, 3.495, 8.595], [5.076, 7.547, 8.612], [4.863, 6.181, 11.479], [10.636, 8.552, 3.885], [7.382, 5.028, 10.822], [2.733, 0.204, 8.289], [9.154, 11.464, 9.284], [2.123, 8.93, 3.328], [4.709, 7.261, 2.991], [11.232, 7.392, 9.48], [9.073, 5.998, 4.535], [6.383, 11.293, 1.151], [10.744, 3.698, 3.83], [0.588, 4.7, 8.286]], "Sr": [[10.463, 4.62, 0.103], [11.335, 9.951, 7.483], [7.781, 8.928, 2.657], [8.432, 8.686, 6.675], [3.279, 2.771, 10.262], [1.396, 2.649, 6.05], [1.987, 7.025, 0.627], [11.403, 10.06, 0.553], [10.448, 0.355, 3.867], [6.376, 5.324, 5.976], [9.093, 2.291, 6.807], [1.474, 6.021, 4.746], [5.645, 10.846, 7.561], [4.452, 0.949, 3.374], [7.549, 3.127, 2.698], [8.038, 8.568, 10.191]]}}, "structure_relaxed_by_dft": {"cubic_cell_side_angstrom": 11.467, "positions_angstrom": {"Mg": [[0.083, 1.893, 9.114], [3.259, 4.939, 7.606], [3.136, 10.578, 0.414]], "O": [[5.704, 8.35, 3.493], [6.091, 5.188, 0.347], [10.615, 2.564, 4.963], [5.001, 5.839, 3.773], [0.117, 2.437, 10.977], [8.153, 1.361, 4.462], [2.384, 9.804, 4.637], [0.571, 11.441, 5.803], [5.31, 7.163, 10.203], [6.372, 8.348, 8.117], [4.661, 6.314, 7.61], [2.465, 1.053, 4.476], [3.098, 11.254, 6.708], [4.07, 0.307, 9.126], [8.552, 1.386, 9.883], [8.518, 6.417, 5.965], [1.235, 5.257, 6.879], [3.11, 7.583, 3.378], [8.449, 6.147, 10.961], [10.504, 5.161, 4.544], [4.626, 7.096, 1.347], [10.329, 0.57, 8.298], [1.951, 2.565, 1.397], [11.245, 7.607, 11.051], [6.132, 2.359, 9.814], [7.894, 5.073, 3.879], [10.234, 9.595, 2.729], [1.827, 10.357, 8.738], [5.849, 0.132, 5.237], [9.497, 7.288, 3.595], [11.069, 3.409, 7.954], [4.506, 3.604, 8.279], [7.056, 9.979, 0.513], [1.916, 4.266, 9.03], [0.7, 8.023, 3.469], [3.102, 4.565, 2.702], [2.165, 9.639, 1.932], [9.688, 10.45, 10.377], [7.994, 3.538, 11.291], [3.497, 5.39, 11.137], [0.873, 5.074, 1.417], [3.794, 8.608, 8.503], [11.169, 5.74, 9.185], [1.807, 1.508, 8.307], [2.606, 8.994, 10.847], [5.229, 3.201, 3.633], [9.955, 3.505, 2.443], [4.76, 11.389, 1.086], [1.181, 7.916, 8.814], [10.611, 8.866, 5.403], [6.949, 3.205, 7.261], [11.328, 0.794, 1.692], [6.778, 11.372, 2.759], [8.033, 10.712, 8.299], [1.794, 0.431, 11.388], [6.78, 4.8, 9.28], [6.995, 1.266, 0.621], [0.928, 3.723, 3.634], [3.466, 4.429, 5.359], [10.005, 8.094, 8.626], [8.107, 10.183, 4.722]], "Si": [[7.224, 0.03, 4.42], [2.402, 8.916, 9.276], [2.102, 11.254, 5.374], [1.691, 3.956, 2.184], [4.203, 4.389, 3.907], [0.835, 1.52, 0.655], [7.419, 2.08, 10.759], [6.062, 3.475, 8.563], [5.059, 7.525, 8.582], [4.831, 6.171, 11.448], [10.604, 8.507, 3.854], [7.351, 5.026, 10.787], [2.732, 0.206, 8.284], [9.138, 11.435, 9.248], [2.118, 8.901, 3.328], [4.711, 7.255, 2.992], [11.177, 7.365, 9.459], [9.048, 5.964, 4.523], [6.362, 11.266, 1.142], [10.728, 3.68, 3.817], [0.571, 4.688, 8.26]], "Sr": [[10.425, 4.617, 0.106], [11.291, 9.902, 7.462], [7.766, 8.889, 2.61], [8.395, 8.648, 6.639], [3.266, 2.769, 10.253], [1.408, 2.641, 6.036], [1.969, 7.024, 0.682], [11.369, 10.034, 0.551], [10.418, 0.339, 3.864], [6.348, 5.292, 5.966], [9.075, 2.267, 6.784], [1.482, 6.001, 4.73], [5.633, 10.81, 7.537], [4.446, 0.931, 3.377], [7.554, 3.079, 2.681], [8.001, 8.552, 10.146]]}}, "run_times": ["melt and quench on the learned potential PET-MAD-S 1.6 (with VASP's single points, to correct its pressure), 6 runs (98 to 103 atoms): 3,276 to 8,802 s each on 4 vCPUs (AMD EPYC, Intel Xeon).", "r²SCAN+rVV10 relaxation in VASP, 6 runs (98 to 103 atoms): 532 to 1,218 s each on 16 vCPUs (AMD EPYC, Intel Xeon).", "r²SCAN response to a field in VASP, 4 runs (98 to 103 atoms): 880 to 2,177 s each on 16 vCPUs (AMD EPYC, Intel Xeon).", "r²SCAN+rVV10 force constants in VASP, 4 runs (98 to 103 atoms): 566 to 735 s each on 16 vCPUs (AMD EPYC, Intel Xeon).", "r²SCAN+rVV10 elastic constants in VASP, 6 runs (98 to 103 atoms): 838 to 1,293 s each on 16 vCPUs (AMD EPYC, Intel Xeon).", "HSE06 levels in VASP, 4 runs (98 to 103 atoms): 217 to 267 s each on 16 vCPUs (AMD EPYC, Intel Xeon).", "r²SCAN optical spectrum in VASP, 4 runs (98 to 103 atoms): 422 to 1,523 s each on 16 vCPUs (AMD EPYC, Intel Xeon).", "r²SCAN response to a field in VASP (again, by damped steps, as the Born charges had missed their sum rule), 2 runs (101 to 103 atoms): 2,759 to 3,223 s each on 16 vCPUs (AMD EPYC)."]}